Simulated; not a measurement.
{"formula": "Pt3Sn2Ge2", "space_group": "C2/m", "property": "band gap", "method": {"name": "HSE06, without phonons or spin–orbit coupling", "program": "dft", "known_error": "In our tests HSE06 closed several narrow gaps, of up to 0.3 eV, and an optical one of 0.75 eV. A zero can also be false where the real crystal has a lower symmetry."}, "values": {"band_gap_eV": 0.0, "band_gap_with_spin_orbit_eV": null}, "structure": {"cell": {"a": 13.795, "b": 3.747, "c": 5.804, "beta": 112.52}, "sites": [["Pt", "2a", 0, 0, 0], ["Pt", "4i", 0.2352, 0, 0.7952], ["Sn", "4i", 0.4241, 0, 0.2329], ["Ge", "4i", 0.1761, 0, 0.3335]], "relaxed_in": "r²SCAN", "starting_structure": "a calculated one from the Alexandria database"}, "ground_state": {"method": "r²SCAN", "program": "dft", "energy_above_hull_meV_per_atom": 91, "band_gap_eV": 0.0, "band_gap_with_spin_orbit_eV": 0.0, "magnetic_order": "none"}, "notes_on_the_results": {"notes": ["HSE06 with spin–orbit coupling wasn't run, since so plain a metal would have no gap with it either."]}, "run_times": {"this_property": ["HSE06 single point with band energies (7 atoms, 135 k-points, bands at 10 k-points): 42 s on 16 vCPUs (Intel Xeon)."]}}